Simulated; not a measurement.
{"property": "migration barrier of a dopant or an impurity", "host": "Si2N2O", "host_structure": "orthorhombic", "guest": "B", "defect": "interstitial B", "charge": 3, "unpaired_electrons": 0, "choice_of_charge": "A rough first look in r²SCAN tried the charges +3, +1 and −1. This one was taken as the lowest of those over part of the gap. It needn't be the stable one at a given Fermi level.", "definition": "The highest point of the lowest path that was found on which the guest can travel without end in at least one direction, counted from the defect's lowest form (a form is a relaxed local minimum), at a fixed charge and spin. As for diffusion in equilibrium, the path needn't pass through that form, though a guest that starts there has to get out of it first. The guest may take a host atom's site while that atom stays beside it (within 3.3 Å for the lowest form, unless the path has a lower one, and about 4.7 Å on the way, or 0.3 Å more in the larger cell). It leaves out the energy to form the defect, and any trapping at others.", "method": "Plane-wave PAW DFT in our DFT code, on the host's r²SCAN lattice, with the supercell fixed and all atoms free. Forms were relaxed from many starts and joined by climbing-image elastic bands, in r²SCAN at 420 eV, in 80 sites with one mean-value k-point. The search then went on from its low forms and hops in 240 sites with the Γ point. In all it took 189 relaxations and 192 bands in r²SCAN. r²SCAN's barrier is from single points on the deciding structures, at 520 eV with one mean-value k-point. HSE06's adds to each of those the change from r²SCAN to HSE06 in the 80-site cell, where both relaxed the forms and the bands. HSE06 had no search of its own. The barrier has no spin polarisation. Single points at 420 eV, with the searches' k-points, then tested the lowest form and the highest saddle against r²SCAN's triplet and, if that lay under 2.5 eV above, against a start with opposite spins. Warnings about magnetism can come from those. A charged cell has a uniform background, and no correction, which would nearly cancel in a barrier. There is no zero-point, thermal, spin–orbit or added dispersion term.", "known_errors": "Against measured barriers of interstitials, r²SCAN missed 13 in covalent semiconductors, mostly silicon, by 0.11 eV on average (at worst 0.75 too low); 5 of H, Li and He in TiO₂, SnO₂ and In₂O₃ by 0.42 eV on average (at worst 1.15 too low); and 10 loosely measured ones, most in nitrides, by 0.43 eV on average (at worst 1.15 too low). HSE06 did about as well. None was of a halogen or in HfO₂, ZrO₂ or Al₂O₃, and a measured barrier can include trapping or be along a harder direction. The search can miss a lower form or path. A second one, with other random starts and twice the effort, moved 3 of 97 barriers by over 0.1 eV. VASP, on the same structures, came within 0.02 eV of 18 r²SCAN barriers of closed-shell defects in hosts with a gap, on average, and 0.11 at worst.", "migration_barrier_eV": {"r2SCAN": 1.48, "HSE06": 1.59}, "r2SCAN_barrier_is_for_travel": "along [0 0 1]", "directions": {"about": "These are r²SCAN's as relaxed, and those by extent count from form A. Directions and planes are in the conventional cell, and stand for their equivalents, which together may span more dimensions than one path does. All but the lowest had a lighter search, and so are upper bounds.", "r2SCAN_barriers_by_extent_of_travel_eV": {"along [0 0 1]": 1.48, "within the (1 0 0) plane": 1.91, "in all three dimensions": 2.34}}, "path": {"about": "Structures and energies here are r²SCAN's as relaxed, before the final single points, and energies count from form A. A letter stands for all of a form's copies by symmetry, and a hop may be taken either way. Up to five of the lowest forms are listed, with those on the path. Other atoms than those named may lie well off their sites.", "forms": {"A": {"r2SCAN_energy_eV": 0.0, "is": "B between the sites. Nearest to the guest are 2 O at 1.47 to 1.49 Å and 2 N at 1.70 Å."}, "B": {"r2SCAN_energy_eV": 0.0, "is": "B between the sites. Nearest to the guest are 2 O at 1.33 to 1.45 Å and 1 N at 1.55 Å."}, "C": {"r2SCAN_energy_eV": 0.0, "is": "B 0.7 Å from a site of Si, with a displaced Si atom 2.6 Å from it. Nearest to the guest are 3 N at 1.43 to 1.61 Å."}, "D": {"r2SCAN_energy_eV": 0.09, "is": "B between the sites. Nearest to the guest are 2 O at 1.39 to 1.40 Å and 1 N at 1.49 Å."}, "E": {"r2SCAN_energy_eV": 0.25, "is": "B between the sites. Nearest to the guest are 2 O at 1.51 to 1.56 Å and 2 N at 1.69 Å."}, "F": {"r2SCAN_energy_eV": 0.28, "is": "B between the sites. Nearest to the guest are 1 O at 1.42 Å and 2 N at 1.58 Å."}, "G": {"r2SCAN_energy_eV": 0.97, "is": "B 0.7 Å from a site of Si, with a displaced Si atom 2.5 Å from it. Nearest to the guest are 1 O at 1.33 Å and 2 N at 1.45 to 1.61 Å."}, "H": {"r2SCAN_energy_eV": 1.29, "is": "B between the sites. Nearest to the guest are 2 O at 1.33 to 1.49 Å and 1 N at 1.51 Å."}}, "hops": [{"hop": 1, "between": ["E", "A"], "largest_moves": "B by 1.0 Å", "r2SCAN_energies_along_it_eV": [0.25, 0.44, 0.58, 0.55, 0.0]}, {"hop": 2, "between": ["E", "F"], "largest_moves": "O by 0.5 Å", "r2SCAN_energies_along_it_eV": [0.25, 0.31, 0.36, 0.32, 0.28]}, {"hop": 3, "between": ["F", "H"], "largest_moves": "Si by 1.4 Å and B by 0.9 Å", "r2SCAN_energies_along_it_eV": [0.28, 0.27, 0.81, 1.3, 1.48, 1.36, 1.29], "is_the_highest": true}, {"hop": 4, "between": ["G", "H"], "largest_moves": "B by 0.9 Å and Si by 0.8 Å", "r2SCAN_energies_along_it_eV": [0.97, 1.16, 1.27, 1.44, 1.42, 1.29]}, {"hop": 5, "between": ["D", "G"], "largest_moves": "Si by 1.8 Å and B by 1.5 Å", "r2SCAN_energies_along_it_eV": [0.09, 0.37, 0.7, 1.19, 1.19, 1.46, 1.44, 1.29, 1.15, 0.97]}, {"hop": 6, "between": ["A", "D"], "largest_moves": "N by 0.4 Å and B by 0.4 Å", "r2SCAN_energies_along_it_eV": [0.0, 0.06, 0.11, 0.1, 0.09]}], "a_sequence_of_hops_that_repeats": [1, 2, 3, 4, 5, 6], "at_the_highest_saddle": "Nearest to the guest are 2 O at 1.32 to 1.45 Å and 1 N at 1.58 Å."}, "r2SCAN_as_relaxed_by_sites_in_the_supercell_eV": {"80": 1.5, "240": 1.49, "80, for the larger cell's form and saddle": 1.34}, "structures": {"about": "The cells are the host's r²SCAN ones. The atoms are those within 4.5 Å of the guest, in Å from it, as r²SCAN relaxed them. The saddle needn't lie beside the lowest form.", "space_group": "Cmc2_1 (36)", "conventional_cell_ang": [[8.884, 0.0, 0.0], [0.0, 5.501, 0.0], [0.0, 0.0, 4.856]], "supercell_ang": [[8.884, 11.003, 0.0], [8.884, -11.003, 0.0], [8.884, 0.0, -14.568]], "lowest_form": ["B 0.00 0.00 0.00", "O 0.00 0.36 -1.43", "O 0.00 -1.41 0.51", "N -1.68 0.17 0.18", "N 1.68 0.17 0.18", "Si -1.73 0.20 -1.62", "Si 1.73 0.20 -1.62", "Si -1.70 -1.48 0.94", "Si 1.70 -1.48 0.94", "O 0.00 0.49 2.99", "N -1.99 -1.30 -2.31", "N 1.99 -1.30 -2.31", "Si -2.85 1.42 0.93", "Si 2.85 1.42 0.93", "N -1.96 -1.30 2.58", "N 1.96 -1.30 2.58", "N -2.49 -2.69 0.12", "N 2.49 -2.69 0.12", "Si -1.57 0.23 3.35", "Si 1.57 0.23 3.35", "N -2.48 1.50 -2.32", "N 2.48 1.50 -2.32", "O 0.00 3.71 0.63", "N -2.48 2.86 0.12", "N 2.48 2.86 0.12", "N -2.46 1.49 2.58", "N 2.46 1.49 2.58", "Si -2.91 -2.58 -1.57", "Si 2.91 -2.58 -1.57", "Si -2.87 3.03 -1.55", "Si 2.87 3.03 -1.55", "Si -1.56 4.11 0.90", "Si 1.56 4.11 0.90", "O -4.35 0.92 0.60", "O 4.35 0.92 0.60", "O 0.00 -1.75 -4.13"], "highest_saddle": ["B 0.00 0.00 0.00", "O 0.64 -1.04 -0.51", "O 0.33 0.59 1.28", "N -1.23 0.50 -0.85", "N -1.87 -0.79 1.36", "Si -2.38 -0.73 -0.24", "Si -1.23 0.62 2.12", "Si 2.31 -1.06 -0.34", "N 2.66 0.44 -1.09", "Si -2.28 1.87 -0.24", "Si -0.95 0.60 -2.74", "O 0.61 0.93 -2.83", "N 2.58 -0.96 1.34", "Si 2.28 0.52 2.07", "N -1.96 1.98 1.41", "N -2.33 -2.18 -1.05", "Si 2.22 0.58 -2.75", "N 3.00 1.85 1.33", "N -1.39 -0.89 -3.43", "O -3.68 0.95 -0.48", "Si 3.49 1.73 -0.34", "Si -2.47 -2.21 2.20", "N -2.02 3.30 -1.05", "N 3.04 -2.37 -1.09", "N -1.31 0.51 3.79", "O 0.51 4.06 -0.53", "Si -2.42 -2.13 -2.81", "N -1.92 1.83 -3.42", "N -1.95 -3.62 1.38", "N 2.50 -0.94 -3.49", "N 2.41 0.45 3.74"]}, "warnings_in_any_run_including_those_set_aside": {"cutoff_below_recommended": "The cutoff of 420 eV is below the recommended 500 eV.", "neb_end_point": "The first end point is at least 0.144 eV higher than another geometry on the same side of the energy maximum, so the barrier from this end point is underestimated.", "lost_moment": "An atom or the cell lost its initial magnetic moment."}, "run_times": ["a first look at one charge, with several r²SCAN relaxations side by side, in our DFT code (81 atoms): 231 s on 16 vCPUs (AMD EPYC).", "a stretch of the search, which is many r²SCAN relaxations and elastic bands, in our DFT code, 4 runs (81 to 241 atoms): 1,503 to 6,298 s each on 16 vCPUs (AMD EPYC).", "r²SCAN single point, in our DFT code, 2 runs (81 atoms): 12 to 16 s each on 16 vCPUs (AMD EPYC).", "r²SCAN single point, at the higher cutoff and on the finer mesh, in our DFT code, 6 runs (241 atoms): 38 to 53 s each on 16 vCPUs (AMD EPYC).", "relaxations in r²SCAN and then in HSE06, in our DFT code, 2 runs (81 atoms): 51 to 62 s each on 16 vCPUs (AMD EPYC).", "elastic bands in r²SCAN and then in HSE06, with their ends' relaxations, in our DFT code, 4 runs (81 atoms): 228 to 340 s each on 16 vCPUs (AMD EPYC).", "HSE06 single point, in our DFT code (81 atoms): 37 s on 16 vCPUs (AMD EPYC).", "r²SCAN single points that test a closed shell against spin-polarised states, in our DFT code, 3 runs (81 to 241 atoms): 35 to 100 s each on 16 vCPUs (AMD EPYC)."]}